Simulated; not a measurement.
{"formula": "W2Rh3B5", "space_group": "Imm2", "property": "relaxed structure and formation energy", "method": {"name": "r²SCAN", "program": "dft", "known_error": "On alloys and other crystals with few anions or none in our tests, it missed measured formation enthalpies by 0.05 eV per atom and volumes by 1.5% on average. Its competing phases and elements may have used any of our builds. Put on one zero, their energies agreed within 0.13 meV per atom in nine of ten, but about one magnetic run in fifty ended in another state."}, "notes": ["A learned potential took the relaxation's first steps, and DFT finished it. No distortion of lower symmetry was looked for, except any that an order of spins or orbitals brings, so the crystal may be unstable against one.", "The values with spin–orbit coupling rest on a further run, with no atom moved. All the others leave it out.", "The hull is built from a list of measured and predicted phases of these elements, in the same method. Most of those were relaxed by a learned potential and then loosely by DFT, which in a few left the potential's cell as it was.", "In our tests the cohesive energies of 22 transition metals missed by 0.4 eV per atom on average, and a compound carries its elements' errors in proportion.", "The states at the Fermi level are averaged over about 0.1 eV.", "A label such as Rh1 counts that element's sites, in the structure's order.", "The formation energy is relative to bcc W, fcc Rh and α-rhombohedral B.", "Our list of phases has no other structure of this formula, so none was compared."], "values": {"formation_energy_eV_per_atom": -0.352, "energy_above_hull_meV_per_atom": 61, "cohesive_energy_eV_per_atom": 6.67, "band_gap_eV": 0.0, "states_at_fermi_level_per_eV_per_atom": 0.36, "unenhanced_sommerfeld_coefficient_mJ_per_K2_per_mol_of_atoms": 0.84, "density_g_per_cm3": 11.53, "volume_Å3_per_atom": 10.52, "magnetic_order": "none", "formation_energy_with_spin_orbit_eV_per_atom": -0.342, "band_gap_with_spin_orbit_eV": 0.0, "states_at_fermi_level_with_spin_orbit_per_eV_per_atom": 0.36, "dimensions_of_bonding": 3, "is_polar": true, "nearest_neighbours_Å": {"B–B": 1.77, "Rh–B": 2.14, "W–B": 2.2}, "neighbours": {"W": "7 B (6 at 2.20 to 2.29 and 1 at 2.83 Å), 6 Rh (2 at 2.76, 2 at 2.88 and 2 at 2.92 Å) and 2 W at 2.87 Å", "Rh1": "2 B at 2.14 Å (84° apart), 6 Rh (2 at 2.76, 2 at 2.77 and 2 at 2.87 Å) and 4 W at 2.76 Å", "Rh2": "4 B (2 at 2.18, 1 at 2.19 and 1 at 2.20 Å), 5 Rh at 2.76 to 2.91 Å and 4 W (2 at 2.88 and 2 at 2.92 Å)", "B1": "6 Rh (2 at 2.14 and 4 at 2.18 Å) and 2 W at 2.83 Å", "B2": "3 B (2 at 1.77 and 1 at 1.87 Å), 1 Rh at 2.19 Å and 3 W (1 at 2.21 and 2 at 2.29 Å)", "B3": "3 B (2 at 1.77 and 1 at 1.87 Å), 1 Rh at 2.20 Å and 3 W (1 at 2.20 and 2 at 2.29 Å)"}, "lowest_mixture_of_other_formulas": [{"formula": "RhB", "space_group": "P6_3/mmc", "share_of_atoms": 0.6, "formation_energy_eV_per_atom": -0.435, "structure_is_from": "the Materials Project"}, {"formula": "WB", "space_group": "I4_1/amd", "share_of_atoms": 0.4, "formation_energy_eV_per_atom": -0.379, "structure_is_from": "the Materials Project"}], "energy_above_that_mixture_meV_per_atom": 61}, "structure": {"cell": {"a": 2.871, "b": 15.602, "c": 4.697}, "sites": [["W", "4d", 0, 0.3488, 0], ["Rh", "2a", 0, 0, 0.4957], ["Rh", "4d", 0, 0.0933, 0.9948], ["B", "2b", 0, 0.5, 0.3337], ["B", "4d", 0, 0.22, 0.1977], ["B", "4d", 0, 0.2213, 0.7996]], "relaxed_in": "r²SCAN", "before_relaxation": {"source": "a guess, made by putting other elements into another crystal's structure, and relaxing or resizing it with learned potentials", "space_group": "Imm2", "cell": {"a": 2.841, "b": 15.667, "c": 4.675}, "sites": [["W", "4d", 0, 0.3491, 0], ["Rh", "2a", 0, 0, 0.4945], ["Rh", "4d", 0, 0.0932, 0.9988], ["B", "2b", 0, 0.5, 0.3331], ["B", "4d", 0, 0.2213, 0.1955], ["B", "4d", 0, 0.2214, 0.8039]]}}, "notes_on_the_results": {"notes": ["The relaxed crystal is itself among the listed phases, one built by analogy with a form of W₂Ir₃B₅.", "No lower state came from starting with parallel or opposed spins."]}, "run_times": {"relaxation_and_ground_state": ["The learned potential PET-MAD, first guess at the structure, which DFT may not use (10 atoms): 10 s on 4 vCPUs (AMD EPYC).", "r²SCAN single point, 9 runs (10 atoms): from 7 s (336 k-points, light settings) to 19 s (336 k-points, spin-polarised, light settings) on 4 vCPUs (AMD EPYC), summing to 2.1 min.", "r²SCAN single point, 5 runs (spin-polarised, light settings): from 8 s (10 atoms, 336 k-points) to 22 s (20 atoms, 200 k-points) on 16 vCPUs (AMD EPYC), summing to 77 s.", "r²SCAN relaxation, 2 runs (10 atoms): 12 s (400 k-points, 7 steps) and 20 s (972 k-points, 4 steps) on 16 vCPUs (AMD EPYC).", "r²SCAN single point with band energies (10 atoms, 405 k-points, bands at 363 k-points): 10 s on 16 vCPUs (AMD EPYC).", "r²SCAN single point with density of states (10 atoms, 200 k-points, 1,600-point k-mesh for the density of states): 11 s on 16 vCPUs (AMD EPYC).", "r²SCAN+SOC single point with density of states (10 atoms, 200 k-points, 1,600-point k-mesh for the density of states): 30 s on 16 vCPUs (AMD EPYC).", "Together these used 52 vCPU-minutes."]}}